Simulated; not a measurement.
{"formula": "Mg2SiO4", "space_group": "Imma", "property": "lattice thermal conductivity", "of": {"temperature_K": 600}, "method": {"name": "the phonons' Boltzmann equation with three-phonon, four-phonon and isotope scattering, and wave-like tunnelling between branches, on forces from r²SCAN", "program": "The DFT code, phono3py 4.13 and FourPhonon 1.3, with our own scripts for the force constants", "known_error": "In our test of r²SCAN near 300 K on 44 crystals that are bonded in three dimensions, it lay typically 13% above single crystals' measured values and 50% above polycrystals', and one in ten was off by a factor of 2."}, "notes": ["The conductivity is a mean over directions, for the perfect lattice as it is at 0 K, whether or not that survives to this temperature.", "The force constants were fitted to the forces in 50 randomly displaced supercells, with Born charges found by perturbation theory with r²SCAN.", "The strongest bonds set the cubic forces' share, which says little of a loosely held atom.", "The carriers' medians are weighted by the heat that each mode carries, and that of the free path needn't be the product of the other two. These medians follow whichever modes still carry the heat, so more scattering can raise them.", "Branches are counted from the lowest at each wavevector.", "The phonons' mesh has 210 wavevectors, and a listed mode's share of the heat is that of all its equivalent wavevectors together. The modes nearest Γ also stand for the longer waves that the mesh misses, so their shares, and those of the lowest frequencies, depend on the mesh.", "Tunnelling between branches is in the conductivity, and is left out of the shares of the heat and of the medians.", "The grains' walls are taken to scatter every phonon. The values by axis within one grain have the bulk crystal's tunnelling.", "An element's sites are numbered in the order in which the structure lists them.", "Wavevectors q are in the reciprocal axes of the conventional cell.", "The remaining notes are on the crystal's structure and ground state.", "The measured crystal that matches it was made under high pressure, and may be only metastable at normal pressure.", "A real form can lie above another if it is made at high pressure or temperature. DFT can also misrank two forms, as r²SCAN puts rutile above anatase, and hcp Co above bcc.", "The gap in r²SCAN is typically 20 to 30% too narrow, by our tests."], "values": {"conductivity_W_per_m_K": 9.7, "conductivity_by_axis_W_per_m_K": {"a": 11, "b": 9.2, "c": 8.3}, "isotopically_pure_conductivity_W_per_m_K": 9.7, "conductivity_in_100_nm_grains_W_per_m_K": 7.1, "conductivity_by_axis_within_one_100_nm_grain_W_per_m_K": {"a": 8.4, "b": 7.0, "c": 5.8}, "frequency_below_which_heat_is_carried_in_100_nm_grains_cm-1": {"50%": 144, "90%": 343}, "percent_of_heat_by_the_lowest_three_branches_in_100_nm_grains": 64, "lattice_thermal_diffusivity_mm2_per_s": 2.5, "isochoric_heat_capacity_MJ_per_m3_K": 3.81, "heat_carriers": {"median_free_path_nm": 25, "median_speed_km_per_s": 5.5, "median_lifetime_ps": 4.7, "percent_of_heat_capacity_that_carries_half_the_heat": 0.59}, "frequency_below_which_heat_is_carried_cm-1": {"50%": 120, "90%": 285}, "percent_of_heat_by_frequency_cm-1": {"0 to 50": 8, "50 to 100": 33, "100 to 150": 24, "150 to 200": 14, "200 to 250": 8, "250 to 300": 4, "300 to 350": 2, "350 to 400": 2, "over 400": 5}, "percent_of_heat_by_branch": {"1": 19, "2": 35, "3": 20, "4": 5, "5": 2, "6": 1, "7 to 84": 18}, "modes_that_carry_the_most_heat": [{"branch": 2, "at": "q = (1/7, 0, 0)", "equivalent_wavevectors": 2, "frequency_cm-1": 50, "speed_km_per_s": 6.0, "lifetime_ps": 47, "percent_of_heat": 5.1}, {"branch": 2, "at": "q = (0, 0, 1/5)", "equivalent_wavevectors": 2, "frequency_cm-1": 48, "speed_km_per_s": 5.8, "lifetime_ps": 49, "percent_of_heat": 4.8}, {"branch": 2, "at": "q = (1/7, 1/3, 1/5)", "equivalent_wavevectors": 8, "frequency_cm-1": 95, "speed_km_per_s": 6.1, "lifetime_ps": 11, "percent_of_heat": 4.1}, {"branch": 3, "at": "q = (0, 1/3, 0)", "equivalent_wavevectors": 2, "frequency_cm-1": 99, "speed_km_per_s": 9.9, "lifetime_ps": 8.2, "percent_of_heat": 3.0}, {"branch": 2, "at": "q = (1/7, 1/3, 0)", "equivalent_wavevectors": 4, "frequency_cm-1": 82, "speed_km_per_s": 6.2, "lifetime_ps": 13, "percent_of_heat": 3.0}, {"branch": 1, "at": "q = (0, 0, 1/5)", "equivalent_wavevectors": 2, "frequency_cm-1": 45, "speed_km_per_s": 5.5, "lifetime_ps": 33, "percent_of_heat": 2.9}, {"branch": 1, "at": "q = (1/7, 1/3, 0)", "equivalent_wavevectors": 4, "frequency_cm-1": 73, "speed_km_per_s": 5.5, "lifetime_ps": 16, "percent_of_heat": 2.8}, {"branch": 2, "at": "q = (0, 1/3, 0)", "equivalent_wavevectors": 2, "frequency_cm-1": 54, "speed_km_per_s": 5.6, "lifetime_ps": 24, "percent_of_heat": 2.8}], "heat_capacity_weighted_anharmonic_linewidth_percent_of_frequency": 1.9, "cubic_forces_at_classical_thermal_displacements_percent_of_harmonic": 19, "four_phonon_percent_of_heat_carrying_phonons_scattering": 7, "tunnelling_percent_of_conductivity": 14}, "structure": {"cell": {"a": 5.7, "b": 11.439, "c": 8.248}, "sites": [["Mg", "4a", 0, 0, 0], ["Mg", "4e", 0, 0.25, 0.0289], ["Mg", "8g", 0.25, 0.6275, 0.25], ["Si", "8h", 0, 0.1198, 0.3831], ["O", "4e", 0, 0.25, 0.2828], ["O", "4e", 0, 0.25, 0.7826], ["O", "8h", 0, 0.0098, 0.2553], ["O", "16j", 0.239, 0.1227, 0.4926]], "relaxed_in": "r²SCAN", "starting_structure": "a measured one from the Crystallography Open Database"}, "ground_state": {"method": "r²SCAN", "program": "dft", "energy_above_hull_meV_per_atom": 38, "magnetic_order": "none"}, "notes_on_the_results": {"notes": ["The conductivity would be 7% higher without four-phonon scattering, and unchanged in the relaxation-time approximation.", "Our own correction for the longest sound waves, which phono3py's mesh samples poorly, gives 15% of the conductivity.", "Tunnelling isn't calculated again for the mean values without four-phonon scattering, with one isotope of each element and in grains, but is held at 1.3 W/(m K).", "By the fitted force constants, the lowest optical mode at Γ is 191 cm⁻¹, with 83% of its kinetic energy on Mg (69% on Mg3) and 16% on O; and the lowest mode of the waves that double the cell, at q = (0, 1/2, 1/2), is 133 cm⁻¹, moving the atoms mostly along a, with 48% of its kinetic energy on Mg (31% on Mg3), 38% on O (19% on O4) and 14% on Si.", "A separate calculation of its harmonic spectrum, by frozen waves, found no imaginary mode at its own wavevectors.", "The remaining notes are on the crystal's structure and ground state.", "The crystal lies 38 meV per atom above another structure of this formula, a measured one (COD 9014297) in space group Pnma."]}, "run_times": {"this_property": ["Drawing of randomly displaced supercells: 3 s on 4 vCPUs (AMD EPYC).", "r²SCAN single point, 54 runs: from 7 s (84 atoms, 6 k-points) to 34 s (140 atoms, 2×2×2 k-mesh) on 16 vCPUs (AMD EPYC), summing to 16 min.", "r²SCAN DFPT permittivity and Born charges with their ground state (28 atoms, 32 k-points, further k-points of its own for the field's response): 10 s on 16 vCPUs (AMD EPYC).", "phono3py and FourPhonon, phonon Boltzmann transport with three-phonon scattering and randomly sampled four-phonon processes, after a fit of force constants to given forces (28 atoms, 210 three-phonon q-points): 5.5 min on 16 vCPUs (AMD EPYC).", "Together these used 5.8 vCPU-hours."]}}